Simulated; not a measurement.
{"material": "amorphous Al₀.₅Ta₀.₅O₁.₇₁N₀.₁₉ on monolayer MoSe₂", "family": "amorphous insulators on monolayer channels", "design": {"channel": "MoSe2", "host": "Ta", "guest": "Al", "share": 0.5, "nitrogen": 0.1}, "what": "one periodic stack of amorphous Al₀.₅Ta₀.₅O₁.₇₁N₀.₁₉ and monolayer MoSe₂, with two interfaces", "formula": "Al22Mo12Ta22H8N8O80Se24", "method": "A stack is periodic, with one perfect trigonal prismatic sheet of 12 formula units between the two faces of a film of the insulator. The film was melted and quenched alone by the learned potential PET-MAD, with every mass set to 25 u, and four hydrogens on each face, which extra anions balance (two H₂O in an oxide). Restraints kept it within 21 Å, the anions apart, and each hydrogen on an anion near its face. That potential, with D3's dispersion, laid the sheet on the film and set the stack's height. Then r²SCAN+rVV10 relaxed its atoms for up to about eight steps at Γ, and r²SCAN at one other k-point lined up the sheet and the film's middle by the potentials at their atoms. The insulator's edges are medians over 6 cells of the glass alone, which PET-MAD quenched and r²SCAN relaxed. They are from PBE0 with 1/ε∞ of exact exchange, in one snapshot of PET-MAD's zero-point and 300 K vibrations. The sheet is cut from the 2H crystal, as r²SCAN+rVV10 relaxes that. Its edges are the free sheet's in HSE06, each moved as spin–orbit coupling moves r²SCAN's. The code is our DFT code, but for the crystal, the spin–orbit shifts and the glass's ε∞, which are VASP's.", "check_against_measurements": {"summary": "This method failed its check, against 20 barriers for holes by photoemission on MoS₂ and WS₂ of one or more layers. A change of insulator was 1.31 eV off (root mean square), where 0.5 was allowed and predicting no change gives 1.28. The values were 1.0 eV off, and the worst, one each of TiO₂ and ZnO, 2.5 eV. Three changes of channel on silica were 0.95 eV off, against 0.57. Six conduction edges by internal photoemission were from 0.4 eV too low to 1.4 eV too high. These figures are from before hydrogen was tethered to the anions in the melt. The channel's gap, which the barrier for electrons subtracts, is unchecked, as are the density, the permittivity and the bonds.", "properties": {}}, "caveats": ["The barriers rest on the dipoles of the film's faces, which the potential and the assumed amount of hydrogen set, and the standard errors leave that out. The potential feels no long-range field, and nothing keeps a film unpolarised. So a stack's barriers are for the film's middle, between faces whose own can differ by 2 eV. An insulator that is grown on a sheet may meet it quite differently, and its screening of the sheet's gap isn't included.", "A stack has a gap if r²SCAN gives it over 0.3 eV at its one k-point. The others are averaged in, and the mean is unsound if they are the majority.", "By our own rule, a cell is partly crystallised if its cations' strongest Bragg peak is over half a perfect crystal's. Glassy ones have 0.15 to 0.4 of it, and some lie between.", "The hybrid's gaps of these glasses can miss those of real films by about 2 eV either way. Silica's is 9.9 eV against a measured 8.9 (Afanas'ev and Stesmans, 2000).", "The quick quench leaves defects in some films, such as molecules of water, or silicon with under four anions."], "this_stack": {"electron_barrier_ev": 0.488, "hole_barrier_ev": 3.059, "r2scan_gap_at_one_k_point_ev": 1.355}, "mean_of_all_stacks": {"electron_barrier_ev": 0.963, "hole_barrier_ev": 2.58, "percent_with_a_gap": 100.0}, "partly_crystallised": false, "strongest_bragg_peak_of_the_cations": 0.218, "closest_pair_across_without_hydrogen": {"atoms": "Se–O", "angstrom": 3.01}, "hydrogens_on_no_anion": 0, "oxygens_with_two_or_more_hydrogens": 2, "quench_ps": 13.8, "structure_from_learned_potential": {"lattice_angstrom": [[11.46, 0.0, 0.0], [-5.73, 9.924, 0.0], [0.0, 0.0, 27.704]], "sites_fractional": [["Mo", 0.1648, 0.6555, 0.0563], ["Se", 0.8307, 0.3213, 0.996], ["Se", 0.8283, 0.3197, 0.1147], ["Mo", 0.3319, 0.9899, 0.0567], ["Se", 0.9985, 0.6562, 0.9964], ["Se", 0.9975, 0.6543, 0.1155], ["Mo", 0.1651, 0.1562, 0.0571], ["Se", 0.8323, 0.8228, 0.9969], ["Se", 0.8324, 0.8218, 0.1167], ["Mo", 0.3312, 0.4887, 0.0568], ["Se", 0.9985, 0.1549, 0.9971], ["Se", 0.9982, 0.1564, 0.1168], ["Mo", 0.4969, 0.8209, 0.057], ["Se", 0.1648, 0.4885, 0.9967], ["Se", 0.1632, 0.4885, 0.116], ["Mo", 0.498, 0.3225, 0.0568], ["Se", 0.1653, 0.9899, 0.9972], ["Se", 0.1646, 0.9888, 0.1165], ["Mo", 0.6653, 0.6563, 0.0564], ["Se", 0.3315, 0.3226, 0.9972], ["Se", 0.3319, 0.323, 0.1169], ["Mo", 0.833, 0.9889, 0.0571], ["Se", 0.4976, 0.6553, 0.9968], ["Se", 0.4981, 0.6549, 0.1165], ["Mo", 0.6626, 0.1554, 0.056], ["Se", 0.3323, 0.823, 0.997], ["Se", 0.3304, 0.8223, 0.1163], ["Mo", 0.8313, 0.4882, 0.0559], ["Se", 0.4969, 0.1562, 0.9964], ["Se", 0.4979, 0.1566, 0.1165], ["Mo", 0.9986, 0.8224, 0.0567], ["Se", 0.6647, 0.4891, 0.9969], ["Se", 0.666, 0.49, 0.1156], ["Mo", 0.9971, 0.3212, 0.0563], ["Se", 0.6649, 0.9876, 0.9984], ["Se", 0.6645, 0.9896, 0.1161], ["O", 0.9999, 0.9059, 0.5763], ["Al", 0.9997, 0.7733, 0.5237], ["O", 0.2205, 0.322, 0.4431], ["O", 0.6735, 0.9435, 0.7798], ["O", 0.2369, 0.0332, 0.7564], ["O", 0.3952, 0.9078, 0.7783], ["Ta", 0.1454, 0.1386, 0.4481], ["O", 0.4435, 0.7285, 0.8238], ["Ta", 0.6196, 0.852, 0.8373], ["Ta", 0.2712, 0.3872, 0.2842], ["Al", 0.3037, 0.8385, 0.532], ["O", 0.7317, 0.5403, 0.7225], ["O", 0.2921, 0.5394, 0.6521], ["Al", 0.6277, 0.5648, 0.8417], ["O", 0.0167, 0.8987, 0.3044], ["N", 0.9608, 0.2611, 0.391], ["Ta", 0.8482, 0.6751, 0.7634], ["Al", 0.2795, 0.9299, 0.63], ["O", 0.0141, 0.6876, 0.7552], ["O", 0.1947, 0.6629, 0.2337], ["Ta", 0.8325, 0.448, 0.3396], ["N", 0.8421, 0.0794, 0.7043], ["O", 0.062, 0.4604, 0.4585], ["O", 0.4545, 0.4353, 0.2844], ["O", 0.1103, 0.1024, 0.5189], ["Al", 0.0603, 0.0669, 0.3168], ["Ta", 0.0615, 0.5462, 0.7446], ["Al", 0.2466, 0.0147, 0.3855], ["O", 0.7933, 0.5964, 0.8232], ["Ta", 0.7125, 0.2321, 0.5621], ["O", 0.3851, 0.0623, 0.3475], ["O", 0.5949, 0.7844, 0.4525], ["O", 0.859, 0.6052, 0.3748], ["O", 0.5565, 0.4692, 0.8914], ["O", 0.903, 0.8075, 0.4827], ["Ta", 0.4798, 0.2286, 0.46], ["Al", 0.6085, 0.45, 0.2698], ["O", 0.3121, 0.5923, 0.4262], ["O", 0.2421, 0.6201, 0.7531], ["Al", 0.8849, 0.1984, 0.3297], ["O", 0.258, 0.0596, 0.6069], ["O", 0.3281, 0.2886, 0.7141], ["O", 0.1088, 0.7877, 0.6409], ["O", 0.4425, 0.8821, 0.4911], ["O", 0.852, 0.8378, 0.7561], ["N", 0.575, 0.1314, 0.4261], ["O", 0.9812, 0.5974, 0.295], ["Ta", 0.4684, 0.6587, 0.6641], ["O", 0.0471, 0.9884, 0.6827], ["O", 0.9958, 0.6509, 0.5615], ["Al", 0.1873, 0.1246, 0.7199], ["O", 0.9861, 0.3628, 0.7599], ["O", 0.0429, 0.5455, 0.68], ["O", 0.6044, 0.9951, 0.6541], ["O", 0.5521, 0.7601, 0.6103], ["O", 0.3567, 0.8728, 0.5907], ["O", 0.3818, 0.593, 0.2468], ["O", 0.7378, 0.0516, 0.4521], ["O", 0.9936, 0.7668, 0.2132], ["O", 0.961, 0.0548, 0.4414], ["O", 0.2971, 0.3838, 0.5777], ["Al", 0.9255, 0.9883, 0.7243], ["O", 0.1946, 0.2017, 0.286], ["Al", 0.9894, 0.2363, 0.7278], ["O", 0.053, 0.2935, 0.6686], ["O", 0.5752, 0.1741, 0.5108], ["Ta", 0.7881, 0.9008, 0.4574], ["O", 0.7095, 0.138, 0.3483], ["O", 0.8528, 0.3702, 0.5264], ["O", 0.8215, 0.988, 0.612], ["O", 0.6066, 0.3807, 0.2141], ["N", 0.0861, 0.4912, 0.5814], ["O", 0.8306, 0.7226, 0.65], ["O", 0.9194, 0.3571, 0.3031], ["Al", 0.7781, 0.1897, 0.4111], ["O", 0.8312, 0.8154, 0.4024], ["Ta", 0.5077, 0.3895, 0.7345], ["Ta", 0.7052, 0.5351, 0.6438], ["O", 0.7455, 0.6209, 0.274], ["O", 0.5746, 0.2293, 0.5994], ["Al", 0.6511, 0.9368, 0.6007], ["O", 0.1459, 0.0919, 0.3765], ["Al", 0.1769, 0.022, 0.5539], ["Al", 0.4568, 0.4526, 0.5481], ["Ta", 0.1394, 0.4021, 0.4038], ["Al", 0.9421, 0.0301, 0.5615], ["O", 0.6443, 0.9767, 0.8853], ["Ta", 0.1545, 0.3873, 0.6083], ["Ta", 0.9332, 0.7317, 0.2727], ["N", 0.2947, 0.0947, 0.4486], ["O", 0.0118, 0.2016, 0.586], ["O", 0.5921, 0.3382, 0.6798], ["Ta", 0.4122, 0.6884, 0.4766], ["Ta", 0.5645, 0.1915, 0.3615], ["O", 0.7868, 0.2232, 0.6251], ["Al", 0.6621, 0.9961, 0.7187], ["O", 0.9278, 0.4475, 0.2032], ["Ta", 0.9425, 0.7433, 0.4192], ["O", 0.0022, 0.5302, 0.8247], ["O", 0.5185, 0.3115, 0.3993], ["O", 0.5355, 0.5051, 0.7869], ["O", 0.9232, 0.0856, 0.308], ["O", 0.5394, 0.5501, 0.6832], ["O", 0.6826, 0.7375, 0.8523], ["O", 0.1384, 0.3954, 0.2401], ["Ta", 0.0349, 0.5317, 0.5137], ["Al", 0.5899, 0.0376, 0.4806], ["O", 0.6197, 0.128, 0.7298], ["N", 0.3979, 0.039, 0.68], ["Al", 0.8941, 0.1515, 0.6401], ["Ta", 0.4094, 0.0597, 0.7498], ["Al", 0.0198, 0.595, 0.6201], ["O", 0.7961, 0.3558, 0.3979], ["Ta", 0.0413, 0.4861, 0.2503], ["N", 0.6583, 0.3564, 0.315], ["O", 0.2381, 0.6702, 0.5111], ["O", 0.1167, 0.8492, 0.3978], ["O", 0.4458, 0.5821, 0.5171], ["O", 0.807, 0.9358, 0.5228], ["O", 0.0628, 0.1431, 0.7514], ["O", 0.6637, 0.0461, 0.551], ["N", 0.2169, 0.435, 0.3411], ["Ta", 0.5835, 0.16, 0.662], ["Al", 0.9978, 0.8547, 0.6387], ["O", 0.8334, 0.4951, 0.625], ["Al", 0.394, 0.7583, 0.7677], ["O", 0.4994, 0.7841, 0.7156], ["O", 0.5944, 0.5087, 0.5907], ["O", 0.4976, 0.2472, 0.772], ["O", 0.1818, 0.891, 0.5217], ["O", 0.473, 0.3476, 0.5055], ["O", 0.9877, 0.6517, 0.4733], ["H", 0.3354, 0.6443, 0.2412], ["H", 0.1782, 0.7335, 0.2226], ["H", 0.6893, 0.3828, 0.2062], ["H", 0.4708, 0.6505, 0.2595], ["H", 0.6492, 0.9825, 0.9206], ["H", 0.97, 0.4394, 0.8359], ["H", 0.9366, 0.5556, 0.8351], ["H", 0.509, 0.3728, 0.8914]]}, "structure_after_r2scan": {"lattice_angstrom": [[11.46, 0.0, 0.0], [-5.73, 9.924, 0.0], [0.0, 0.0, 27.704]], "sites_fractional": [["Mo", 0.2289, 0.6372, 0.0513], ["Se", 0.8957, 0.3034, 0.9909], ["Se", 0.8961, 0.3032, 0.1109], ["Mo", 0.3959, 0.9707, 0.0516], ["Se", 0.0628, 0.6373, 0.9911], ["Se", 0.0618, 0.6371, 0.1111], ["Mo", 0.2291, 0.1371, 0.0514], ["Se", 0.896, 0.8038, 0.9909], ["Se", 0.8955, 0.8041, 0.1109], ["Mo", 0.396, 0.4707, 0.0515], ["Se", 0.0634, 0.1372, 0.9911], ["Se", 0.0626, 0.1372, 0.1114], ["Mo", 0.5614, 0.8027, 0.0519], ["Se", 0.2295, 0.4708, 0.9913], ["Se", 0.2284, 0.4702, 0.1114], ["Mo", 0.5625, 0.3043, 0.0513], ["Se", 0.2296, 0.9706, 0.9915], ["Se", 0.2283, 0.9698, 0.1115], ["Mo", 0.729, 0.6378, 0.0509], ["Se", 0.3953, 0.3036, 0.9917], ["Se", 0.3956, 0.3039, 0.1116], ["Mo", 0.897, 0.9707, 0.0511], ["Se", 0.5618, 0.6378, 0.9914], ["Se", 0.5627, 0.6365, 0.1118], ["Mo", 0.7289, 0.138, 0.0513], ["Se", 0.3958, 0.8039, 0.9916], ["Se", 0.3949, 0.8034, 0.1117], ["Mo", 0.8966, 0.4702, 0.051], ["Se", 0.5617, 0.1374, 0.9914], ["Se", 0.5628, 0.1382, 0.1116], ["Mo", 0.0621, 0.8036, 0.0511], ["Se", 0.7295, 0.4707, 0.9911], ["Se", 0.7312, 0.4715, 0.1105], ["Mo", 0.0623, 0.3032, 0.051], ["Se", 0.7287, 0.9698, 0.9926], ["Se", 0.7299, 0.971, 0.1113], ["O", 0.9843, 0.9089, 0.5782], ["Al", 0.982, 0.7758, 0.5263], ["O", 0.1973, 0.3251, 0.4425], ["O", 0.65, 0.946, 0.7785], ["O", 0.2264, 0.0388, 0.756], ["O", 0.3858, 0.9166, 0.7781], ["Ta", 0.1278, 0.1433, 0.4491], ["O", 0.4259, 0.7406, 0.8287], ["Ta", 0.6036, 0.8633, 0.8385], ["Ta", 0.2557, 0.3969, 0.2873], ["Al", 0.289, 0.8433, 0.5332], ["O", 0.7162, 0.543, 0.7252], ["O", 0.2712, 0.5329, 0.6535], ["Al", 0.6116, 0.5752, 0.8439], ["O", 0.0102, 0.9071, 0.3051], ["N", 0.9384, 0.2689, 0.3929], ["Ta", 0.8299, 0.6857, 0.7645], ["Al", 0.2687, 0.9379, 0.6315], ["O", 0.9949, 0.6984, 0.757], ["O", 0.1794, 0.6584, 0.2299], ["Ta", 0.806, 0.457, 0.332], ["N", 0.8371, 0.0955, 0.7064], ["O", 0.0447, 0.4681, 0.46], ["O", 0.4415, 0.454, 0.2937], ["O", 0.0931, 0.1057, 0.5203], ["Al", 0.0493, 0.0744, 0.3188], ["Ta", 0.0352, 0.5499, 0.7486], ["Al", 0.233, 0.0183, 0.3891], ["O", 0.7773, 0.6105, 0.8249], ["Ta", 0.6928, 0.2287, 0.5617], ["O", 0.3696, 0.0601, 0.351], ["O", 0.5785, 0.7866, 0.4541], ["O", 0.855, 0.6083, 0.3771], ["O", 0.552, 0.4751, 0.8927], ["O", 0.8842, 0.8085, 0.4851], ["Ta", 0.4679, 0.2363, 0.4599], ["Al", 0.5828, 0.4523, 0.2728], ["O", 0.2953, 0.595, 0.4282], ["O", 0.2098, 0.6269, 0.7652], ["Al", 0.8655, 0.2041, 0.3307], ["O", 0.2419, 0.0641, 0.6081], ["O", 0.3168, 0.2954, 0.7149], ["O", 0.0975, 0.7949, 0.643], ["O", 0.4262, 0.8849, 0.4919], ["O", 0.8358, 0.8492, 0.7567], ["N", 0.5691, 0.148, 0.4285], ["O", 0.9844, 0.6063, 0.2967], ["Ta", 0.4472, 0.6526, 0.666], ["O", 0.0356, 0.9964, 0.6834], ["O", 0.9799, 0.654, 0.5646], ["Al", 0.177, 0.1312, 0.7202], ["O", 0.9723, 0.3668, 0.7608], ["O", 0.0336, 0.5554, 0.6833], ["O", 0.593, 0.9979, 0.6611], ["O", 0.5368, 0.7636, 0.6147], ["O", 0.3452, 0.8812, 0.5917], ["O", 0.362, 0.592, 0.2458], ["O", 0.719, 0.0523, 0.4525], ["O", 0.9637, 0.7571, 0.2153], ["O", 0.9435, 0.0594, 0.4425], ["O", 0.2843, 0.3836, 0.5778], ["Al", 0.9154, 0.9989, 0.7251], ["O", 0.1878, 0.2127, 0.2909], ["Al", 0.9878, 0.2487, 0.7287], ["O", 0.0435, 0.2992, 0.6686], ["O", 0.5517, 0.1678, 0.5136], ["Ta", 0.7721, 0.9038, 0.4588], ["O", 0.6874, 0.1323, 0.3491], ["O", 0.8366, 0.3701, 0.5281], ["O", 0.8084, 0.9923, 0.6155], ["O", 0.5756, 0.4277, 0.2117], ["N", 0.0711, 0.4951, 0.5834], ["O", 0.8184, 0.7296, 0.6539], ["O", 0.8935, 0.3594, 0.3027], ["Al", 0.756, 0.1945, 0.4115], ["O", 0.8156, 0.8171, 0.4043], ["Ta", 0.4953, 0.3963, 0.737], ["Ta", 0.6924, 0.5421, 0.6462], ["O", 0.747, 0.5966, 0.2893], ["O", 0.5618, 0.2372, 0.6008], ["Al", 0.6356, 0.939, 0.6067], ["O", 0.1304, 0.0934, 0.3789], ["Al", 0.1621, 0.027, 0.5546], ["Al", 0.4461, 0.4585, 0.549], ["Ta", 0.1167, 0.409, 0.4045], ["Al", 0.9244, 0.0318, 0.5632], ["O", 0.632, 0.991, 0.8857], ["Ta", 0.1413, 0.389, 0.6078], ["Ta", 0.93, 0.7354, 0.2768], ["N", 0.2817, 0.1032, 0.4512], ["O", 0.9933, 0.2052, 0.5861], ["O", 0.5787, 0.3447, 0.6814], ["Ta", 0.3962, 0.6914, 0.4782], ["Ta", 0.55, 0.1963, 0.3593], ["O", 0.7675, 0.2262, 0.6278], ["Al", 0.6629, 0.0255, 0.7223], ["O", 0.9093, 0.4437, 0.2042], ["Ta", 0.9273, 0.7449, 0.4216], ["O", 0.939, 0.5099, 0.822], ["O", 0.4993, 0.3125, 0.3982], ["O", 0.5206, 0.5138, 0.7885], ["O", 0.9136, 0.096, 0.3108], ["O", 0.5253, 0.5494, 0.6847], ["O", 0.6649, 0.748, 0.853], ["O", 0.1207, 0.3897, 0.2408], ["Ta", 0.0187, 0.5358, 0.5163], ["Al", 0.5698, 0.0396, 0.4783], ["O", 0.6137, 0.1511, 0.7317], ["N", 0.3901, 0.0469, 0.6806], ["Al", 0.8811, 0.1593, 0.6413], ["Ta", 0.3995, 0.0681, 0.7502], ["Al", 0.0076, 0.6003, 0.6229], ["O", 0.7639, 0.3562, 0.3884], ["Ta", 0.0266, 0.484, 0.2498], ["N", 0.6262, 0.3396, 0.3089], ["O", 0.2218, 0.674, 0.5133], ["O", 0.1028, 0.8537, 0.4021], ["O", 0.4302, 0.5874, 0.5199], ["O", 0.791, 0.9405, 0.5242], ["O", 0.0551, 0.1508, 0.7526], ["O", 0.6481, 0.0455, 0.5565], ["N", 0.1898, 0.4472, 0.341], ["Ta", 0.5766, 0.1736, 0.6628], ["Al", 0.9855, 0.8604, 0.6406], ["O", 0.8216, 0.5015, 0.6295], ["Al", 0.3709, 0.7588, 0.772], ["O", 0.4557, 0.7532, 0.7196], ["O", 0.5838, 0.5167, 0.5922], ["O", 0.4845, 0.2546, 0.7745], ["O", 0.1646, 0.8931, 0.5236], ["O", 0.47, 0.3602, 0.5058], ["O", 0.9694, 0.654, 0.4771], ["H", 0.3119, 0.6381, 0.236], ["H", 0.1628, 0.7199, 0.2113], ["H", 0.6496, 0.4237, 0.197], ["H", 0.4499, 0.6563, 0.2578], ["H", 0.66, 0.9997, 0.9194], ["H", 0.9055, 0.4188, 0.833], ["H", 0.8786, 0.542, 0.8337], ["H", 0.4706, 0.391, 0.8971]]}, "definitions": "The barrier for holes is the channel's valence edge less the insulator's, and that for electrons is the insulator's conduction edge less the channel's. By our own rule, the glass's valence edge passes over one filled level for every 20 anions, which in oxides usually puts it 0.2 to 0.7 eV under the highest, and with nitrogen can put it further. Its conduction edge passes over up to as many empty levels that are spread over fewer than ten atoms.", "run_times": ["r²SCAN and HSE06 on the channel in our DFT code, 2 runs (3 to 12 atoms): 10 to 58 s each on 16 vCPUs (AMD EPYC).", "melt, quench and vibrations of the glass with PET-MAD, 6 runs (110 atoms): 1,590 to 1,681 s each on 4 vCPUs (AMD EPYC).", "r²SCAN relaxation of the glass in our DFT code, 6 runs (110 atoms): 153 to 321 s each on 16 vCPUs (AMD EPYC, Intel Xeon).", "levels of the glass in our DFT code, once with HSE06 and twice with dielectric-dependent PBE0, 6 runs (110 atoms): 190 to 351 s each on 16 vCPUs (AMD EPYC).", "melt and quench of the film with PET-MAD, 16 runs (140 atoms): 858 to 1,289 s each on 4 vCPUs (Intel Xeon).", "relaxation of the sheet on the film with PET-MAD and D3, 16 runs (176 atoms): 309 to 745 s each on 4 vCPUs (AMD EPYC, Intel Xeon).", "r²SCAN+rVV10 relaxation of the stack in our DFT code, 16 runs (176 atoms): 89 to 219 s each on 16 vCPUs (AMD EPYC, Intel Xeon)."]}